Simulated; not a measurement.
{"formula": "RbBeUS4", "space_group": "P2_1/m", "property": "Bader charges", "method": {"name": "r²SCAN, with Bader's analysis of the density", "program": "our DFT code", "known_error": "In our tests on over 100 crystals, our DFT code's and VASP's mean charges of an element differed by 0.01 e in the median, and by about 0.3 e at most, in perchlorates, where our DFT code's match a calculation with all the electrons."}, "notes": ["Sites are numbered by element in the order of the structure's list, and are given only where an element's atoms differ by 0.05 e or more.", "A Bader charge is not an oxidation state: in a salt it's usually smaller, and in an alloy it also counts how the atoms share the space.", "Our own script averages the atoms' charges, and gives any maximum of the density on a bond between two like atoms of a non-metal or metalloid to those atoms.", "The values leave out spin–orbit coupling.", "The remaining notes are on the crystal's structure and ground state.", "A partly filled 5f shell has several states in r²SCAN, and a calculation can end in one that is up to 0.1 eV per atom above the lowest, with another gap and another ranking of the magnetic orders.", "The ground state's moments on uranium are the spins alone, without the orbital moments that spin–orbit coupling brings. The real moments on uranium, and their order, may be quite different, or they may vanish.", "r²SCAN puts the filled 5f levels of uranium too high and the empty ones too low, so the real gap may be much wider than r²SCAN's.", "The ground state's two gaps alone don't show whether spin–orbit coupling has inverted the bands.", "r²SCAN can choose the wrong magnetic order, or give one to a crystal that really has none."], "structure": {"cell": {"a": 6.161, "b": 6.333, "c": 8.993, "beta": 109.42}, "sites": [["Rb", "2e", 0.2472, 0.25, 0.4462], ["Be", "2e", 0.719, 0.25, 0.8395], ["U", "2e", 0.258, 0.25, 0.9458], ["S", "2e", 0.912, 0.25, 0.6881], ["S", "2e", 0.9382, 0.25, 0.0736], ["S", "4f", 0.4879, 0.503, 0.8049]], "relaxed_in": "r²SCAN", "starting_structure": "a calculated one from the Alexandria database"}, "values": {"mean_charges_e": {"Rb": 0.85, "Be": 1.67, "U": 2.21, "S": -1.18}, "charges_of_unlike_sites_e": {"S1": -1.22, "S2": -1.16, "S3": -1.17}, "mean_basin_volumes_Å3": {"Rb": 28.2, "Be": 1.9, "U": 18.3, "S": 29.2}}, "ground_state": {"method": "r²SCAN", "program": "our DFT code", "energy_above_hull_meV_per_atom": 75, "magnetic_order": "antiferromagnetic"}, "run_times": {"this_property": ["Our DFT code, r²SCAN single point with Bader charges (28 atoms, 60 k-points, spin-polarised): 3.3 min on 16 vCPUs (Intel Xeon)."]}}